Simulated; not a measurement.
{"formula": "FeSbSe", "space_group": "P2_1/c", "property": "a calculation that gave no result", "of": {"calculation": "a core-hole calculation", "settings": {"element": "Sb", "functional": "hse06"}}, "method": {"name": "a core-hole calculation in HSE06, for the crystal as relaxed in r²SCAN", "program": "dft"}, "caution": "The crystal's structure or ground state is in some doubt; see the notes after the results.", "structure": {"cell": {"a": 6.205, "b": 6.099, "c": 6.211, "beta": 113.35}, "sites": [["Fe", "4e", 0.2096, 0.0089, 0.202], ["Sb", "4e", 0.3569, 0.638, 0.1248], ["Se", "4e", 0.1461, 0.1376, 0.8278]], "relaxed_in": "r²SCAN", "starting_structure": "a calculated one from the Materials Project"}, "ground_state": {"method": "r²SCAN", "program": "dft", "energy_above_hull_meV_per_atom": 137, "magnetic_order": "none"}, "notes_on_the_results": {"notes": ["It was stopped before it finished.", "The remaining notes are on the crystal's structure and ground state.", "Without spin–orbit coupling, a narrow gap in r²SCAN of a compound of Sb, Te, Hg or Tl can be too wide as well as too narrow."]}, "run_times": {"this_calculation": ["HSE06 single point (12 atoms, 36 k-points): 19 s on 16 vCPUs (AMD EPYC).", "r²SCAN DFPT permittivity and Born charges with their ground state (12 atoms, 150 k-points, further k-points of its own for the field's response): 59 s on 16 vCPUs (AMD EPYC).", "pydefect, image-charge correction: 2 s on 4 vCPUs (AMD EPYC).", "HSE06 ΔSCF core-level binding energy from a ground state and a spin-polarised core-hole run, unfinished (48 atoms, 9 k-points): 6.0 h on 32 vCPUs (AMD EPYC).", "Together these used 192 vCPU-hours."]}}